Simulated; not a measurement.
{"formula": "CdAlSbTe", "space_group": "R3m", "property": "point defect", "of": {"defect": "C on Sb's site"}, "method": {"name": "HSE06 supercell at one k-point, with the atoms held where r²SCAN+rVV10 left them after a search in PBEsol, and corrected for its size", "program": "VASP 6.6.1, with our DFT code for the band gap and the permittivities, and pydefect 0.10.1 for the correction", "known_error": "Only two deep acceptors' levels were checked, which were 0.06 and 0.13 eV deeper than measured."}, "notes": ["Charges from +1 to −1 were calculated, in a supercell of 48 atoms whose images lie 11.8 Å apart. There, at one mean-value k-point, away from Γ, VASP relaxed eight defect structures with PBEsol, and then, with r²SCAN+rVV10, the best at each charge that the defect held. A relaxation stops, often at its first step in the second functional, once it is predicted to gain under 4 meV more in the first or 8 meV in the second, and that gain is counted. One that runs out of steps may have up to 50 meV left. The size correction (after Kumagai and Oba) uses a static permittivity of 11.0 to 11.6 by axis.", "Only the nearest neighbours are listed, so longer bonds may be left out.", "A shallow level's depth isn't the hybrid's own, since the model takes its mass and permittivity from the study in r²SCAN.", "The remaining notes are on the crystal's structure and ground state.", "The gap in r²SCAN+rVV10 is typically 20 to 30% too narrow, by our tests.", "With spin–orbit coupling a gap in r²SCAN+rVV10 is usually too narrow, so it needn't be nearer the real one than the gap without."], "caution": "Some of these results are doubtful; see the notes after them.", "values": {"host_band_gap_eV": 1.78, "stable_charges": [0, -1], "transition_levels": [{"charges": "0/-1", "above_valence_band_eV": 0.05, "below_conduction_band_eV": 1.73, "kind": "shallow acceptor"}]}, "structure": {"cell": {"a": 4.44, "c": 22.177}, "sites": [["Cd", "3a", 0, 0, 0], ["Al", "3a", 0, 0, 0.4946], ["Sb", "3a", 0, 0, 0.1249], ["Te", "3a", 0, 0, 0.614]], "relaxed_in": "r²SCAN+rVV10", "starting_structure": "a calculated one from the Materials Project"}, "ground_state": {"method": "r²SCAN+rVV10", "program": "our DFT code", "energy_above_hull_meV_per_atom": 15, "magnetic_order": "none"}, "notes_on_the_results": {"notes": ["VASP then ran HSE06 on two of the defect's structures and on the perfect cell, with the atoms held. Those are the states that were stable in r²SCAN or might become so, and the hybrid hasn't tested any other charge. The valence-band top is the perfect cell's highest level, moved by r²SCAN's step from its k-point to the true top, and the gap of 1.8 eV is HSE06's by our DFT code. These values leave out spin–orbit coupling, which narrows the ground state's gap by 0.23 eV.", "As the Fermi level rises through the gap, the defect's charge goes from 0 to −1. (0/−1) is shallow: no deeper state of its hole was found, and a hydrogen-like model with a calculated band mass of 0.45 free-electron masses binds it by roughly 0.049 eV. No positive state was found to be stable in the gap.", "Counting from the valence-band top, the study from r²SCAN+rVV10's energies, in the same gap, has (0/−1) shallow, about 0.049 eV from the valence-band top by a hydrogen-like model.", "At a charge of −1, it has 3 Al at 2.03 Å and 1 Cd at 2.28 Å, where Sb had 3 Al at 2.69 Å and 1 Cd at 2.77 Å.", "In HSE06 some of the charge is in a band at a charge of 0, so that state is left out.", "These further numbers aren't settled. A state at a charge of 0 isn't counted, since some of the charge is in a band. If it is counted, then by HSE06's own states, at 0 and −1, (0/−1) lies 0.12 eV above the valence-band top. The energy of so spread a hole depends on the cell. At its one k-point, the perfect crystal's highest filled level lies 0.18 eV below the valence-band top, and the hole gains up to 0.09 eV by exchange with itself."]}, "run_times": {"this_property": ["Our DFT code, r²SCAN single point, 2 runs (4 atoms): 2 s (75 k-points) and 7 s (338 k-points) on 4 vCPUs.", "Our DFT code, r²SCAN single point with band energies, 3 runs (4 atoms): from 3 s (75 k-points, bands at 3 k-points) to 14 s (196 k-points, bands at 4 k-points) on 4 vCPUs (AMD EPYC), summing to 23 s.", "Our DFT code, HSE06 single point with band energies (4 atoms, 75 k-points, bands at 1 k-point): 25 s on 16 vCPUs (AMD EPYC).", "Our DFT code, r²SCAN DFPT Γ-point phonons, permittivity and Born charges with their ground state (4 atoms, 108 k-points, 432-point k-mesh for the density and further k-points of its own for the field's response): 3.5 min on 4 vCPUs (Intel Xeon).", "pydefect, finite-size charge corrections, 8 runs: 2 to 3 s each on 4 vCPUs, summing to 18 s.", "Its runs, timed or not, include those on the perfect crystal, and the semilocal search for the defect's structures."]}}